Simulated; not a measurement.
{"series": "ZrO2 with n Ge on cation sites, in a cell of 32 formula units, as a (111) film at 0% strain", "what_changes": "the number n", "about": "These values are gathered from the members' own records, and the series may have further members that aren't given here. A pair of members is compared in the methods that have both. The methods disagree on it if two put it in opposite orders, each by more than any stated margin, and it's otherwise too close to tell if one is within that margin. Signs are counted likewise. A percentage is null where the mean size is within the margin. Agreement between methods doesn't show that they're right.", "quantities": [{"quantity": "the monoclinic (P2₁/c) phase's energy over that of the polar phase in the film's named orientation, in meV per formula unit", "methods_and_checks": ["DFT, from structures that the learned potential PET-MAD proposed. Each semilocal functional has its own relaxations, and any other method is a single point on those of r²SCAN+rVV10. A film is a bulk cell, strained from its own composition's stress-free polar phase. This phase takes its lowest orientation on that plane in r²SCAN+rVV10, while the polar one that it's set against isn't turned. The other methods mostly keep that orientation, which needn't be their lowest. The nearest checks against measurements follow, for r²SCAN+rVV10. The tetragonal phase's energy over the monoclinic's at 0 K, against the heats of that change in hot HfO2 and ZrO2: 28% too high on 2 values (mark 30%); the change is 98% off. This missed our marks. Whether the dopants with which one lab found a high remanent polarisation (Y, La, Sr, Ba, Nd, Sm and Er) favour polar over monoclinic HfO2, at 6.25%, more than those with a low one (Al, Ga, In, Mg, Co and Ni): 42 of 42 pairs go the right way. This met our marks. The order within either group wasn't tested. Which way HfO2's phases move with more Y, Sr, Ba, Mg or Ce, against experiment: 5 of 6 go the right way. This met our marks. The wrong one is Mg's."], "members": [{"member": "n = 0 (Zr32O64)", "note": "Its own record lists a doubt. The cell that is listed as the monoclinic phase is strongly distorted, and lies 37% of the way to the tetragonal phase.", "r²SCAN": 27.6, "PBEsol": 36.7, "LDA": 58.0, "HSE06": 16.1}, {"member": "n = 2 (Zr30Ge2O64)", "note": "Its own record lists a doubt. The cell that is listed as the monoclinic phase is strongly distorted, and lies 34% of the way to the polar phase.", "r²SCAN": 6.2, "PBEsol": 12.7, "LDA": 29.9, "HSE06": -3.1}]}, {"quantity": "the tetragonal (P4₂/nmc) phase's energy over that of the polar phase in the film's named orientation, in meV per formula unit", "methods_and_checks": ["DFT, from structures that the learned potential PET-MAD proposed. Each semilocal functional has its own relaxations, and any other method is a single point on those of r²SCAN+rVV10. A film is a bulk cell, strained from its own composition's stress-free polar phase. This phase takes its lowest orientation on that plane in r²SCAN+rVV10, while the polar one that it's set against isn't turned. The other methods mostly keep that orientation, which needn't be their lowest. The nearest checks against measurements follow, for r²SCAN+rVV10. The tetragonal phase's energy over the monoclinic's at 0 K, against the heats of that change in hot HfO2 and ZrO2: 28% too high on 2 values (mark 30%); the change is 98% off. This missed our marks. Whether the dopants with which one lab found a high remanent polarisation (Y, La, Sr, Ba, Nd, Sm and Er) favour polar over monoclinic HfO2, at 6.25%, more than those with a low one (Al, Ga, In, Mg, Co and Ni): 42 of 42 pairs go the right way. This met our marks. The order within either group wasn't tested. Which way HfO2's phases move with more Y, Sr, Ba, Mg or Ce, against experiment: 5 of 6 go the right way. This met our marks. The wrong one is Mg's."], "members": [{"member": "n = 0 (Zr32O64)", "r²SCAN+rVV10": 27.8, "r²SCAN": 31.0, "PBEsol": 27.1, "LDA": 12.6, "HSE06": 32.5}, {"member": "n = 2 (Zr30Ge2O64)", "r²SCAN+rVV10": -17.0, "r²SCAN": -12.3, "PBEsol": -12.7, "LDA": -28.4, "HSE06": -10.9}], "agreement": {"margin": 2.0, "all methods": {"on_each_member's_sign": {"agree": 2, "disagree": 0}, "on_each_pair's_order": {"agree": 1, "disagree": 0}}, "r²SCAN against r²SCAN+rVV10": {"on_each_member's_sign": {"agree": 2, "disagree": 0}, "on_each_pair's_order": {"agree": 1, "disagree": 0}, "mean_difference": 3.95, "mean_absolute_difference_as_percent_of_the_mean_size": 17.6, "mean_absolute_difference_in_changes_between_members_as_percent_of_their_mean_size": 3.3}, "PBEsol against r²SCAN+rVV10": {"on_each_member's_sign": {"agree": 2, "disagree": 0}, "on_each_pair's_order": {"agree": 1, "disagree": 0}, "mean_difference": 1.8, "mean_absolute_difference_as_percent_of_the_mean_size": 11.2, "mean_absolute_difference_in_changes_between_members_as_percent_of_their_mean_size": 11.2}, "LDA against r²SCAN+rVV10": {"on_each_member's_sign": {"agree": 2, "disagree": 0}, "on_each_pair's_order": {"agree": 1, "disagree": 0}, "mean_difference": -13.3, "mean_absolute_difference_as_percent_of_the_mean_size": 59.4, "mean_absolute_difference_in_changes_between_members_as_percent_of_their_mean_size": 8.5}, "HSE06 against r²SCAN+rVV10": {"on_each_member's_sign": {"agree": 2, "disagree": 0}, "on_each_pair's_order": {"agree": 1, "disagree": 0}, "mean_difference": 5.4, "mean_absolute_difference_as_percent_of_the_mean_size": 24.1, "mean_absolute_difference_in_changes_between_members_as_percent_of_their_mean_size": 3.1}}}, {"quantity": "the best-oriented polar phase's energy over that of the polar phase in the film's named orientation, in meV per formula unit", "methods_and_checks": ["DFT, from structures that the learned potential PET-MAD proposed. Each semilocal functional has its own relaxations, and any other method is a single point on those of r²SCAN+rVV10. A film is a bulk cell, strained from its own composition's stress-free polar phase. This phase takes its lowest orientation on that plane in r²SCAN+rVV10, while the polar one that it's set against isn't turned. The other methods mostly keep that orientation, which needn't be their lowest. The nearest checks against measurements follow, for r²SCAN+rVV10. The tetragonal phase's energy over the monoclinic's at 0 K, against the heats of that change in hot HfO2 and ZrO2: 28% too high on 2 values (mark 30%); the change is 98% off. This missed our marks. Whether the dopants with which one lab found a high remanent polarisation (Y, La, Sr, Ba, Nd, Sm and Er) favour polar over monoclinic HfO2, at 6.25%, more than those with a low one (Al, Ga, In, Mg, Co and Ni): 42 of 42 pairs go the right way. This met our marks. The order within either group wasn't tested. Which way HfO2's phases move with more Y, Sr, Ba, Mg or Ce, against experiment: 5 of 6 go the right way. This met our marks. The wrong one is Mg's."], "members": [{"member": "n = 0 (Zr32O64)", "r²SCAN+rVV10": 0.0, "r²SCAN": 0.0, "PBEsol": 0.0, "LDA": 0.0, "HSE06": 0.0}, {"member": "n = 2 (Zr30Ge2O64)", "r²SCAN+rVV10": 0.0, "r²SCAN": 0.0, "PBEsol": 0.0, "LDA": 0.0, "HSE06": 0.0}], "agreement": {"margin": 2.0, "all methods": {"on_each_member's_sign": {"agree": 0, "disagree": 0, "too_close_to_tell": 2}, "on_each_pair's_order": {"agree": 0, "disagree": 0, "too_close_to_tell": 1}}, "r²SCAN against r²SCAN+rVV10": {"on_each_member's_sign": {"agree": 0, "disagree": 0, "too_close_to_tell": 2}, "on_each_pair's_order": {"agree": 0, "disagree": 0, "too_close_to_tell": 1}, "mean_difference": 0.0, "mean_absolute_difference_as_percent_of_the_mean_size": null, "mean_absolute_difference_in_changes_between_members_as_percent_of_their_mean_size": null}, "PBEsol against r²SCAN+rVV10": {"on_each_member's_sign": {"agree": 0, "disagree": 0, "too_close_to_tell": 2}, "on_each_pair's_order": {"agree": 0, "disagree": 0, "too_close_to_tell": 1}, "mean_difference": 0.0, "mean_absolute_difference_as_percent_of_the_mean_size": null, "mean_absolute_difference_in_changes_between_members_as_percent_of_their_mean_size": null}, "LDA against r²SCAN+rVV10": {"on_each_member's_sign": {"agree": 0, "disagree": 0, "too_close_to_tell": 2}, "on_each_pair's_order": {"agree": 0, "disagree": 0, "too_close_to_tell": 1}, "mean_difference": 0.0, "mean_absolute_difference_as_percent_of_the_mean_size": null, "mean_absolute_difference_in_changes_between_members_as_percent_of_their_mean_size": null}, "HSE06 against r²SCAN+rVV10": {"on_each_member's_sign": {"agree": 0, "disagree": 0, "too_close_to_tell": 2}, "on_each_pair's_order": {"agree": 0, "disagree": 0, "too_close_to_tell": 1}, "mean_difference": 0.0, "mean_absolute_difference_as_percent_of_the_mean_size": null, "mean_absolute_difference_in_changes_between_members_as_percent_of_their_mean_size": null}}}, {"quantity": "the polar phase's gap, in eV", "methods_and_checks": ["DFT, from structures that the learned potential PET-MAD proposed. Each semilocal functional has its own relaxations, and any other method is a single point on those of r²SCAN+rVV10. A film is a bulk cell, strained from its own composition's stress-free polar phase. The gap counts a defect's level. The nearest checks against measurements follow. The HSE06 gap, against a film of Hf0.5Zr0.5O2: 6% too high on 1 value (mark 10%). This met our marks."], "members": [{"member": "n = 0 (Zr32O64)", "r²SCAN+rVV10": 4.4, "r²SCAN": 4.4, "PBEsol": 3.87, "LDA": 3.9, "HSE06": 5.52}, {"member": "n = 2 (Zr30Ge2O64)", "r²SCAN+rVV10": 4.32, "r²SCAN": 4.35, "PBEsol": 3.68, "LDA": 3.69, "HSE06": 5.45}], "agreement": {"margin": 0.03, "all methods": {"on_each_member's_sign": {"agree": 2, "disagree": 0}, "on_each_pair's_order": {"agree": 1, "disagree": 0}}, "r²SCAN against r²SCAN+rVV10": {"on_each_member's_sign": {"agree": 2, "disagree": 0}, "on_each_pair's_order": {"agree": 1, "disagree": 0}, "mean_difference": 0.015, "mean_absolute_difference_as_percent_of_the_mean_size": 0.3, "mean_absolute_difference_in_changes_between_members_as_percent_of_their_mean_size": 37.5}, "PBEsol against r²SCAN+rVV10": {"on_each_member's_sign": {"agree": 2, "disagree": 0}, "on_each_pair's_order": {"agree": 1, "disagree": 0}, "mean_difference": -0.585, "mean_absolute_difference_as_percent_of_the_mean_size": 13.4, "mean_absolute_difference_in_changes_between_members_as_percent_of_their_mean_size": 137.5}, "LDA against r²SCAN+rVV10": {"on_each_member's_sign": {"agree": 2, "disagree": 0}, "on_each_pair's_order": {"agree": 1, "disagree": 0}, "mean_difference": -0.565, "mean_absolute_difference_as_percent_of_the_mean_size": 13.0, "mean_absolute_difference_in_changes_between_members_as_percent_of_their_mean_size": 162.5}, "HSE06 against r²SCAN+rVV10": {"on_each_member's_sign": {"agree": 2, "disagree": 0}, "on_each_pair's_order": {"agree": 1, "disagree": 0}, "mean_difference": 1.12, "mean_absolute_difference_as_percent_of_the_mean_size": 25.8, "mean_absolute_difference_in_changes_between_members_as_percent_of_their_mean_size": 12.5}}}, {"quantity": "the barrier to uniform reversal by the tetragonal structure, in meV per formula unit", "methods_and_checks": ["DFT, from structures that the learned potential PET-MAD proposed. Each semilocal functional has its own relaxations, and any other method is a single point on those of r²SCAN+rVV10. A film is a bulk cell, strained from its own composition's stress-free polar phase. A barrier is its top over the starting state, so it leaves out the larger climb from any lower structure on the way. Barriers have no measured values. The nearest checks against measurements follow, for r²SCAN+rVV10. The steepest slope of a uniform reversal's energy against its polarisation, on the route where it's least, against the coercive fields along c of (111) HfO2 films with Ce, Y or Zr: 7.7 times as large on 5 values (mark 50%). This missed our marks. Films switch by nuclei and moving walls."], "members": [{"member": "n = 0 (Zr32O64)", "r²SCAN+rVV10": 42.7, "r²SCAN": 41.2, "PBEsol": 42.0, "LDA": 39.8, "HSE06": 41.2}, {"member": "n = 2 (Zr30Ge2O64)", "r²SCAN+rVV10": 19.2, "r²SCAN": 17.6, "PBEsol": 20.8, "LDA": 20.6, "HSE06": 17.3}], "agreement": {"margin": 2.0, "all methods": {"on_each_member's_sign": {"agree": 2, "disagree": 0}, "on_each_pair's_order": {"agree": 1, "disagree": 0}}, "r²SCAN against r²SCAN+rVV10": {"on_each_member's_sign": {"agree": 2, "disagree": 0}, "on_each_pair's_order": {"agree": 1, "disagree": 0}, "mean_difference": -1.55, "mean_absolute_difference_as_percent_of_the_mean_size": 5.0, "mean_absolute_difference_in_changes_between_members_as_percent_of_their_mean_size": 0.4}, "PBEsol against r²SCAN+rVV10": {"on_each_member's_sign": {"agree": 2, "disagree": 0}, "on_each_pair's_order": {"agree": 1, "disagree": 0}, "mean_difference": 0.45, "mean_absolute_difference_as_percent_of_the_mean_size": 3.7, "mean_absolute_difference_in_changes_between_members_as_percent_of_their_mean_size": 9.8}, "LDA against r²SCAN+rVV10": {"on_each_member's_sign": {"agree": 2, "disagree": 0}, "on_each_pair's_order": {"agree": 1, "disagree": 0}, "mean_difference": -0.75, "mean_absolute_difference_as_percent_of_the_mean_size": 6.9, "mean_absolute_difference_in_changes_between_members_as_percent_of_their_mean_size": 18.3}, "HSE06 against r²SCAN+rVV10": {"on_each_member's_sign": {"agree": 2, "disagree": 0}, "on_each_pair's_order": {"agree": 1, "disagree": 0}, "mean_difference": -1.7, "mean_absolute_difference_as_percent_of_the_mean_size": 5.5, "mean_absolute_difference_in_changes_between_members_as_percent_of_their_mean_size": 1.7}}}, {"quantity": "the barrier to uniform reversal across the cation planes, in meV per formula unit", "methods_and_checks": ["DFT, from structures that the learned potential PET-MAD proposed. Each semilocal functional has its own relaxations, and any other method is a single point on those of r²SCAN+rVV10. A film is a bulk cell, strained from its own composition's stress-free polar phase. A barrier is its top over the starting state, so it leaves out the larger climb from any lower structure on the way. Barriers have no measured values. The nearest checks against measurements follow, for r²SCAN+rVV10. The steepest slope of a uniform reversal's energy against its polarisation, on the route where it's least, against the coercive fields along c of (111) HfO2 films with Ce, Y or Zr: 7.7 times as large on 5 values (mark 50%). This missed our marks. Films switch by nuclei and moving walls."], "members": [{"member": "n = 0 (Zr32O64)", "r²SCAN+rVV10": 133.0, "r²SCAN": 145.4, "PBEsol": 138.3, "LDA": 137.2, "HSE06": 166.5}, {"member": "n = 2 (Zr30Ge2O64)", "r²SCAN+rVV10": 150.6, "r²SCAN": 168.2, "PBEsol": 149.1, "LDA": 142.4, "HSE06": 190.6}], "agreement": {"margin": 2.0, "all methods": {"on_each_member's_sign": {"agree": 2, "disagree": 0}, "on_each_pair's_order": {"agree": 1, "disagree": 0}}, "r²SCAN against r²SCAN+rVV10": {"on_each_member's_sign": {"agree": 2, "disagree": 0}, "on_each_pair's_order": {"agree": 1, "disagree": 0}, "mean_difference": 15.0, "mean_absolute_difference_as_percent_of_the_mean_size": 10.6, "mean_absolute_difference_in_changes_between_members_as_percent_of_their_mean_size": 29.5}, "PBEsol against r²SCAN+rVV10": {"on_each_member's_sign": {"agree": 2, "disagree": 0}, "on_each_pair's_order": {"agree": 1, "disagree": 0}, "mean_difference": 1.9, "mean_absolute_difference_as_percent_of_the_mean_size": 2.4, "mean_absolute_difference_in_changes_between_members_as_percent_of_their_mean_size": 38.6}, "LDA against r²SCAN+rVV10": {"on_each_member's_sign": {"agree": 2, "disagree": 0}, "on_each_pair's_order": {"agree": 1, "disagree": 0}, "mean_difference": -2.0, "mean_absolute_difference_as_percent_of_the_mean_size": 4.4, "mean_absolute_difference_in_changes_between_members_as_percent_of_their_mean_size": 70.5}, "HSE06 against r²SCAN+rVV10": {"on_each_member's_sign": {"agree": 2, "disagree": 0}, "on_each_pair's_order": {"agree": 1, "disagree": 0}, "mean_difference": 36.8, "mean_absolute_difference_as_percent_of_the_mean_size": 25.9, "mean_absolute_difference_in_changes_between_members_as_percent_of_their_mean_size": 36.9}}}, {"quantity": "the barrier on the lowest free path found, in meV per formula unit", "methods_and_checks": ["DFT, from structures that the learned potential PET-MAD proposed. Each semilocal functional has its own relaxations, and any other method is a single point on those of r²SCAN+rVV10. A film is a bulk cell, strained from its own composition's stress-free polar phase. A barrier is its top over the starting state, so it leaves out the larger climb from any lower structure on the way. On a free path the rows of atoms needn't reverse in step, so its barrier depends on the cell's size. The main method is r²SCAN+rVV10. The other methods have only the saddle that is highest in the main one. Barriers have no measured values. The nearest checks against measurements follow, for r²SCAN+rVV10. The steepest slope of a uniform reversal's energy against its polarisation, on the route where it's least, against the coercive fields along c of (111) HfO2 films with Ce, Y or Zr: 7.7 times as large on 5 values (mark 50%). This missed our marks. Films switch by nuclei and moving walls."], "members": [{"member": "n = 0 (Zr32O64)", "r²SCAN+rVV10": 42.4, "r²SCAN": 41.0, "PBEsol": 41.7, "LDA": 39.4, "HSE06": 40.9}, {"member": "n = 2 (Zr30Ge2O64)", "note": "Its own record lists a doubt. In PET-MAD the free path passes through a structure 12 meV per formula unit below both polar states. The barrier that is given counts from the start, and the climb out of that structure is larger.", "r²SCAN+rVV10": 6.2, "r²SCAN": 5.9, "PBEsol": 9.2, "LDA": 7.1, "HSE06": 5.9}], "agreement": {"margin": 2.0, "all methods": {"on_each_member's_sign": {"agree": 2, "disagree": 0}, "on_each_pair's_order": {"agree": 1, "disagree": 0}}, "r²SCAN against r²SCAN+rVV10": {"on_each_member's_sign": {"agree": 2, "disagree": 0}, "on_each_pair's_order": {"agree": 1, "disagree": 0}, "mean_difference": -0.85, "mean_absolute_difference_as_percent_of_the_mean_size": 3.5, "mean_absolute_difference_in_changes_between_members_as_percent_of_their_mean_size": 3.0}, "PBEsol against r²SCAN+rVV10": {"on_each_member's_sign": {"agree": 2, "disagree": 0}, "on_each_pair's_order": {"agree": 1, "disagree": 0}, "mean_difference": 1.15, "mean_absolute_difference_as_percent_of_the_mean_size": 7.6, "mean_absolute_difference_in_changes_between_members_as_percent_of_their_mean_size": 10.2}, "LDA against r²SCAN+rVV10": {"on_each_member's_sign": {"agree": 2, "disagree": 0}, "on_each_pair's_order": {"agree": 1, "disagree": 0}, "mean_difference": -1.05, "mean_absolute_difference_as_percent_of_the_mean_size": 8.0, "mean_absolute_difference_in_changes_between_members_as_percent_of_their_mean_size": 10.8}, "HSE06 against r²SCAN+rVV10": {"on_each_member's_sign": {"agree": 2, "disagree": 0}, "on_each_pair's_order": {"agree": 1, "disagree": 0}, "mean_difference": -0.9, "mean_absolute_difference_as_percent_of_the_mean_size": 3.7, "mean_absolute_difference_in_changes_between_members_as_percent_of_their_mean_size": 3.3}}}, {"quantity": "the polarisation that reverses by the tetragonal structure, in μC/cm²", "methods_and_checks": ["DFT, from structures that the learned potential PET-MAD proposed. Each semilocal functional has its own relaxations, and any other method is a single point on those of r²SCAN+rVV10. A film is a bulk cell, strained from its own composition's stress-free polar phase. The nearest checks against measurements follow, for r²SCAN+rVV10. The polarisation by the tetragonal route, against spontaneous ones inferred from Y-doped HfO2 films: 12% off on 3 values (mark 20%). This met our marks. That polarisation, against √3 times the remanent one of (111) HfO2 films with Ce, Y or Zr: 2.1 times as large on 5 values (mark 20%); the changes are 46% off; 2 of 2 go the right way. This missed our marks. A remanent value counts only the part of a film that is polar and switches."], "members": [{"member": "n = 0 (Zr32O64)", "r²SCAN+rVV10": 53.7, "r²SCAN": 51.7, "PBEsol": 54.5, "LDA": 56.4}, {"member": "n = 2 (Zr30Ge2O64)", "r²SCAN+rVV10": 43.6, "r²SCAN": 40.6, "PBEsol": 45.2, "LDA": 48.1}], "agreement": {"margin": 0.3, "all methods": {"on_each_member's_sign": {"agree": 2, "disagree": 0}, "on_each_pair's_order": {"agree": 1, "disagree": 0}}, "r²SCAN against r²SCAN+rVV10": {"on_each_member's_sign": {"agree": 2, "disagree": 0}, "on_each_pair's_order": {"agree": 1, "disagree": 0}, "mean_difference": -2.5, "mean_absolute_difference_as_percent_of_the_mean_size": 5.1, "mean_absolute_difference_in_changes_between_members_as_percent_of_their_mean_size": 9.9}, "PBEsol against r²SCAN+rVV10": {"on_each_member's_sign": {"agree": 2, "disagree": 0}, "on_each_pair's_order": {"agree": 1, "disagree": 0}, "mean_difference": 1.2, "mean_absolute_difference_as_percent_of_the_mean_size": 2.5, "mean_absolute_difference_in_changes_between_members_as_percent_of_their_mean_size": 7.9}, "LDA against r²SCAN+rVV10": {"on_each_member's_sign": {"agree": 2, "disagree": 0}, "on_each_pair's_order": {"agree": 1, "disagree": 0}, "mean_difference": 3.6, "mean_absolute_difference_as_percent_of_the_mean_size": 7.4, "mean_absolute_difference_in_changes_between_members_as_percent_of_their_mean_size": 17.8}}}, {"quantity": "the polarisation that reverses across the cation planes, in μC/cm²", "methods_and_checks": ["DFT, from structures that the learned potential PET-MAD proposed. Each semilocal functional has its own relaxations, and any other method is a single point on those of r²SCAN+rVV10. A film is a bulk cell, strained from its own composition's stress-free polar phase. The nearest checks against measurements follow, for r²SCAN+rVV10. The polarisation by the tetragonal route, against spontaneous ones inferred from Y-doped HfO2 films: 12% off on 3 values (mark 20%). This met our marks. That polarisation, against √3 times the remanent one of (111) HfO2 films with Ce, Y or Zr: 2.1 times as large on 5 values (mark 20%); the changes are 46% off; 2 of 2 go the right way. This missed our marks. A remanent value counts only the part of a film that is polar and switches."], "members": [{"member": "n = 0 (Zr32O64)", "r²SCAN+rVV10": 66.4, "r²SCAN": 67.8, "PBEsol": 66.2, "LDA": 66.1}, {"member": "n = 2 (Zr30Ge2O64)", "r²SCAN+rVV10": 77.0, "r²SCAN": 79.1, "PBEsol": 75.9, "LDA": 75.2}], "agreement": {"margin": 0.3, "all methods": {"on_each_member's_sign": {"agree": 2, "disagree": 0}, "on_each_pair's_order": {"agree": 1, "disagree": 0}}, "r²SCAN against r²SCAN+rVV10": {"on_each_member's_sign": {"agree": 2, "disagree": 0}, "on_each_pair's_order": {"agree": 1, "disagree": 0}, "mean_difference": 1.75, "mean_absolute_difference_as_percent_of_the_mean_size": 2.4, "mean_absolute_difference_in_changes_between_members_as_percent_of_their_mean_size": 6.6}, "PBEsol against r²SCAN+rVV10": {"on_each_member's_sign": {"agree": 2, "disagree": 0}, "on_each_pair's_order": {"agree": 1, "disagree": 0}, "mean_difference": -0.65, "mean_absolute_difference_as_percent_of_the_mean_size": 0.9, "mean_absolute_difference_in_changes_between_members_as_percent_of_their_mean_size": 8.5}, "LDA against r²SCAN+rVV10": {"on_each_member's_sign": {"agree": 2, "disagree": 0}, "on_each_pair's_order": {"agree": 1, "disagree": 0}, "mean_difference": -1.05, "mean_absolute_difference_as_percent_of_the_mean_size": 1.5, "mean_absolute_difference_in_changes_between_members_as_percent_of_their_mean_size": 14.2}}}]}